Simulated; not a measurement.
{"material": "amorphous Al₈₉La₁₁ oxide", "nominal_atomic_percent": {"Al": 35.6, "La": 4.4, "O": 60.0}, "how_its_cells_were_made": "The learned potential PET-MAD-S 1.6 cooled 6 melts of about 100 atoms (starting temperature 3100 to 3500 K) at 69 to 77 K/ps, with its pressure corrected to DFT's, to 45% of their starting temperature, and then to 300 K in a few ps. VASP, in r²SCAN+rVV10 without spin, then relaxed each glass's atoms and volume at 0 K. Springs kept the hot anions from pairing. So fast a quench leaves more disorder than a real glass has, and the composition may really crystallise or unmix.", "cell": "Number 4 of 6. One cell's values scatter about the glass's.", "atoms_in_the_cell": {"Al": 35, "La": 5, "O": 60}, "structure": {"method": "A learned potential's quench, last relaxed in r²SCAN+rVV10 by our DFT code.", "cubic_cell_side_angstrom": 10.442, "positions_angstrom": {"Al": [[9.48, 2.23, 7.46], [0.26, 8.52, 5.44], [7.87, 9.2, 0.23], [8.05, 6.07, 3.58], [3.97, 0.35, 8.15], [3.9, 7.71, 9.58], [9.22, 0.62, 4.58], [3.29, 10.28, 4.86], [8.27, 3.21, 0.17], [2.07, 2.67, 3.65], [6.83, 0.62, 8.22], [0.14, 6.87, 8.58], [7.0, 6.81, 8.69], [3.44, 4.38, 5.33], [8.48, 4.7, 8.01], [9.5, 9.64, 8.23], [1.58, 1.67, 6.12], [6.34, 4.51, 1.79], [10.04, 8.35, 2.67], [3.45, 5.21, 2.42], [8.74, 6.38, 0.67], [1.13, 3.64, 1.23], [1.43, 6.78, 0.63], [4.87, 5.43, 7.66], [1.07, 1.57, 9.32], [6.3, 1.15, 0.64], [5.05, 8.54, 6.92], [2.22, 7.95, 3.45], [2.49, 7.25, 6.29], [9.54, 3.24, 2.94], [9.55, 0.76, 1.36], [7.85, 8.11, 5.88], [4.89, 2.26, 3.11], [1.74, 4.09, 8.38], [6.1, 10.4, 5.14]], "La": [[5.4, 8.24, 2.63], [0.16, 5.21, 5.41], [4.12, 3.1, 10.21], [6.96, 3.25, 5.51], [2.67, 10.35, 1.15]], "O": [[4.09, 9.05, 8.37], [1.54, 3.32, 9.97], [2.01, 1.05, 4.35], [6.69, 7.85, 7.21], [9.01, 3.4, 9.04], [6.42, 3.03, 0.42], [10.2, 1.45, 5.84], [2.29, 7.0, 9.57], [4.83, 1.1, 4.42], [4.76, 1.4, 1.59], [6.46, 6.01, 2.9], [2.99, 0.63, 6.64], [2.81, 1.02, 9.34], [0.6, 0.9, 0.49], [0.55, 7.33, 4.04], [0.6, 5.25, 7.89], [2.11, 3.25, 5.49], [10.12, 0.81, 8.43], [9.21, 9.45, 1.42], [6.51, 9.87, 1.1], [0.79, 7.41, 6.81], [8.96, 6.96, 2.34], [10.37, 8.52, 9.13], [4.11, 6.98, 6.9], [7.53, 1.02, 4.86], [7.04, 8.94, 4.57], [3.67, 3.76, 3.6], [9.99, 9.53, 4.07], [6.7, 5.04, 7.95], [9.46, 1.49, 3.02], [7.83, 4.9, 0.82], [5.22, 6.59, 9.12], [8.15, 1.38, 0.5], [2.35, 2.48, 1.87], [4.67, 4.81, 1.28], [5.74, 10.44, 6.99], [6.3, 3.25, 3.11], [1.1, 2.56, 7.69], [1.25, 8.14, 1.82], [3.25, 9.43, 3.18], [7.58, 7.48, 10.34], [10.33, 6.25, 10.43], [9.8, 3.35, 1.22], [9.02, 3.85, 6.56], [7.73, 1.82, 7.41], [3.5, 6.77, 3.14], [9.24, 9.11, 6.5], [8.77, 6.41, 8.27], [4.67, 9.14, 5.28], [8.61, 4.39, 3.83], [4.96, 4.43, 6.1], [0.71, 3.76, 3.35], [2.44, 5.79, 5.36], [5.48, 1.06, 9.31], [1.95, 5.25, 1.47], [3.49, 4.39, 8.29], [4.03, 8.46, 0.7], [8.49, 6.66, 5.17], [7.86, 9.83, 8.98], [2.14, 8.75, 5.27]]}}, "density": {"method": "The volume that VASP's r²SCAN+rVV10 gave after the learned potential's quench.", "known_error": "It was 4% from the measured density (root mean square) in 45 oxide glasses and dense films.", "g_per_cm3": 3.79}, "thermal_conductivity": {"method": "Calculated by the harmonic theory of Allen and Feldman, in r²SCAN+rVV10 without spin, by our plane-wave PAW DFT code. That relaxed the cell's atoms again at its volume, to 0.003 eV/Å, and found its force constants by perturbation theory, at 500 eV and Γ. They were interpolated to 4×4×4 wavevectors, with the long-ranged forces of the Born charges. A mode's diffusivity sums its couplings to the others by the heat flux, and we gave that sum's delta function a Gaussian's standard deviation of 1.4 meV, which is four spacings of the lower half of the modes. The modes have Bose–Einstein statistics, and the structure is frozen at every temperature. Anharmonicity, the long free paths of sound waves, any electrons' heat and a film's interfaces are left out.", "known_error": "It usually reads low, and it failed its check on films. For about 55 bulk oxide glasses at room temperature, it gave a median 0.8 of the measured value, and 0.65 to 1.1 for eight in ten. About a quarter of those were measured as diffusivities, which we multiplied by our own heat capacities. For 19 oxide and nitride films the median was 0.8 too, but that range was 0.5 to 1.6, and it predicted the changes between one laboratory's films no better than assuming none. In–Zn and In–Ga–Zn oxides read 0.45 to 0.75, and no oxide of Hf or Zr could be checked. Other temperatures are nearly unchecked, and the cold values can be much lower still, as Si₃N₄'s was at 100 K.", "at_300_k_w_per_m_k": 1.3, "along_x_y_and_z_at_300_k_w_per_m_k": [1.36, 1.3, 1.24], "by_temperature_w_per_m_k": {"100 K": 0.488, "150 K": 0.782, "200 K": 1.01, "250 K": 1.18, "300 K": 1.3, "400 K": 1.45, "500 K": 1.54, "600 K": 1.6}}, "dielectric_response": {"method": "Perturbation theory in r²SCAN+rVV10 by our DFT code, on a shifted 2×2×2 mesh, with the ions' part from the harmonic modes at Γ. One soft mode can dominate that part in a cell.", "known_error": "These weren't themselves checked against measurements. In 356 oxide cells both constants were a median 2% above those of a method in VASP, whose static constant erred by about 25% against measured oxides. That one was 1.6 to 1.8 times too high for five of nine films with much La or Zr, and only 0.4 to 0.6 of the four highest measured constants, those of Nb₂O₅, SrTa₂O₆, LaLuO₃ and a bismuth borate.", "electronic_dielectric_constant": 3.05, "static_dielectric_constant": 10.1, "mean_born_charges_e": {"Al": 2.77, "La": 3.95, "O": -1.94}}, "run_times": ["r²SCAN+rVV10 relaxation, perturbation theory with a field and Allen–Feldman sums in our DFT code (100 atoms): 411 s on 16 vCPUs (AMD EPYC)."]}